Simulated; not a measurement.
{"formula": "RaCm2F8", "space_group": "C2/m", "property": "band gap", "method": {"name": "HSE06, without phonons or spin–orbit coupling, but for the values that name the coupling", "program": "dft", "known_error": "We have no test on such magnets, and in our tests on four magnetic dioxides of actinides HSE06 missed the measured gap by 0.3 eV on average."}, "notes": ["Whether the gap is direct is judged in the zone of the magnetic cell, which is twice as large as the crystal's primitive cell and folds its bands.", "That is with the moments along c, and is only an estimate, since a magnet's band edges may be other states in the two methods.", "The remaining notes are on the crystal's structure and ground state.", "Nearly all the compounds of Cm and Ra from which the hull is built are copies of like elements' compounds, so a missing competing phase is likelier than usual.", "r²SCAN can choose the wrong magnetic order, or give one to a crystal that really has none."], "structure": {"cell": {"a": 7.254, "b": 10.93, "c": 4.417, "beta": 100.07}, "sites": [["Ra", "2a", 0, 0, 0], ["Cm", "4h", 0, 0.324, 0.5], ["F", "4g", 0, 0.2556, 0], ["F", "4i", 0.3887, 0, 0.2175], ["F", "8j", 0.1859, 0.139, 0.5597]], "relaxed_in": "r²SCAN", "starting_structure": "a guess, made by putting other elements into another crystal's structure, with its cell estimated from like compounds, by learned potentials and a fit to DFT's volumes"}, "values": {"band_gap_eV": 6.98, "gap_type": "indirect", "least_direct_gap_eV": 7.03, "band_gap_with_spin_orbit_eV": 6.1}, "ground_state": {"method": "r²SCAN", "program": "dft", "energy_above_hull_meV_per_atom": 8, "band_gap_eV": 4.8, "band_gap_with_spin_orbit_eV": 3.92, "magnetic_order": "antiferromagnetic"}, "notes_on_the_results": {"notes": ["The gap with spin–orbit coupling is HSE06's, less the 0.88 eV that the coupling takes from the gap in r²SCAN on this structure."]}, "run_times": {"this_property": ["HSE06 single point with band energies (22 atoms, 12 k-points, bands at 5 k-points, spin-polarised): 6.0 min on 32 vCPUs (Intel Xeon)."]}}